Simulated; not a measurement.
{"what": "Modifying a surface, as before an etch: added H, on bare rutile SnO₂(110)", "coverage": "6 H atoms in the cell, which is 4.7 per nm², or 1 for each (1×1) cell of the unreconstructed face", "series": "The coverage changes, through 2, 4, 6, 8, 12 and 18 in the cell.", "method": "Plane-wave PAW DFT in our DFT code, with a smooth cutoff centred on 570 eV, a Γ-centred 2×2 mesh, a dipole correction, and Gaussian smearing of 0.02 eV, extrapolated to zero. Slabs and gases were relaxed in r²SCAN+rVV10. RPBE, rev-vdW-DF2 and HSE06 are single points on the r²SCAN+rVV10 structures and lattice, and of those only rev-vdW-DF2 has dispersion. The cell keeps the untreated lattice, so a modified layer can be strained. Energies have no zero-point, thermal or spin–orbit terms, and none is a barrier. Each slab's energy had a search for lower electronic states, spin-polarised ones included (a lighter one in HSE06). Each gas is the lowest of a few shapes, in each functional's own lowest spin, which needn't be the measured ground state.", "starting_surface": "Sn₄₈O₉₆, over 128.8 Å². The slab was cut from the bulk crystal, with 4 trilayers, of which the lowest 2 are held. Its back is bare and relaxed. Binding on this face changes with the number of layers. On the bare slab, split water is bound about 0.1 eV (6%) more weakly than with five or six.", "search": "Basin hopping with short anneals, on the learned potentials PET-MAD-XS and PET-MAD-S (1.6), which have no spin, tried 8,111 structures, with the added atoms on the surface, in its bonds and beneath it. From the lowest, 200 more were tried on another learned potential. The lowest structures at a lower coverage (repeated at other sites) and at a neighbouring coverage (after a further search) were also tried here, first on a learned potential. The surface's own atoms could move, but none was added or lost. A structure didn't count if a molecule had come off (but for a hydride that hydrogen bonds hold), if two like added atoms had bonded, if one lay among the held atoms, or if it stood over 6 Å above the starting top. DFT calculated 20 of them and relaxed 14, with PET-MAD-S choosing the optimiser's steps. The lowest in this cell needn't be the real surface's form, nor one that it can reach.", "known_errors": "This surface's values haven't been checked against measurements. On elemental metals, r²SCAN+rVV10 overbound 14 measured adatoms by a mean 12% of their bonds (0.41 eV), and RPBE erred by 5%. Against nine measured enthalpies of reactions among main-group gases, the bare electronic energies were off by a mean 2% (0.16 eV) in r²SCAN+rVV10, 8% in RPBE, 5% in rev-vdW-DF2 and 2% in HSE06. Against four of tungsten's fluorides, which also lack spin–orbit coupling, r²SCAN+rVV10 overbound by a mean 7% (0.9 eV). Removal energies haven't been checked against measurements, and aren't etch rates. They can jump by several eV between coverages, with how well the hole heals. Of about 1,600 whose remaining atoms another calculation also reached, a fifth were over 10% lower with the rest in its lowest known form. RPBE's removal energies can be far below the others'. In one test each on Si, TiN and HfO₂, relaxing the slabs in RPBE at its own volume raised them by 1, 5 and 19% (up to 0.65 eV), which closed under a fifth of that difference. A second search, twice as hard and from another seed, ended over 0.05 eV a cell above or below the first in 3 of 78 plain overlayers, and in 33 of 76 rebuilt layers. Those 33 differed by a median 3% of the mean reaction energy (0.04 eV), and four by over 10%. On the same structures and one k-point, VASP differed from our DFT code by a mean 0.7% in both 173 reaction energies (0.01 eV) and 100 removal energies (0.03 eV). Lower structures can still have been missed. A rebuilt layer's shift of levels depends on the structure that its search ended in, which all the methods share. In 76 such layers a second search moved it by a mean 22% (0.24 eV) in r²SCAN+rVV10, and by up to 2 eV, with a change of sign. It moved 78 plain overlayers' shifts by a mean 4%, and seven of those by 0.05 to 0.5 eV.", "doubts": ["Some of these results are doubtful; see the notes after them."], "lowest_structure_in_r²SCAN+rVV10": "Back bonds broken in the cell: 3. Added atoms that lie beneath a neighbour, other than H on N, O or a halogen: 0. Atoms other than H, N, O, S and halogens that lie over 1.2 Å from the starting places that they best match: 1 Sn (up to 2.0 Å; 1 lifted by over 1.5 Å, and at most 1.7). New bonds among the surface's own atoms: 1 Sn–O.", "reaction_energies_eV (negative is downhill)": [{"reaction": "1/2 H₂(g) → H(surface)", "mean_from_the_starting_surface": {"r²SCAN+rVV10": -0.81, "RPBE": -0.76, "rev-vdW-DF2": -0.9, "HSE06": -0.83}, "methods_on_its_sign": "they agree", "mean_from_4_to_6_in_the_cell": {"r²SCAN+rVV10": -0.53, "RPBE": -0.31, "rev-vdW-DF2": -0.51, "HSE06": -0.6}}, {"reaction": "H(g) → H(surface)", "mean_from_the_starting_surface": {"r²SCAN+rVV10": -3.14, "RPBE": -3.05, "rev-vdW-DF2": -3.33, "HSE06": -3.09}, "methods_on_its_sign": "they agree"}], "taking_off_an_atom": {"about": "The energy to take one atom of the surface into the gas, alone or with ligands from within 5 Å. PET-MAD-S ranked up to 12 unlike atoms that have enough within that reach, mostly with only their own and the nearest others, and DFT relaxed what the easiest of those left behind. That had no further search, so each value is an upper bound on its reaction's energy in this cell. A lone atom was taken from a modified site. Bonds and moves are net changes, since a like atom can drop into the hole. Only these products were tried.", "from_this_surface": [{"leaves_as": "H₂O(g)", "its_unpaired_electrons_in_r²SCAN+rVV10": 0, "energy_eV": {"r²SCAN+rVV10": 1.79, "RPBE": 0.69, "rev-vdW-DF2": 1.49, "HSE06": 1.25}, "methods_on_the_sign": "they agree", "bonds_cut": {"Sn–O": 3, "O–H": 2}, "its_ligands": "It had none of its 2 ligands, and took 2 from other atoms.", "atoms_tried": 12, "largest_move_of_the_rest_Å": 0.35, "doubts": ["Some of these results are doubtful; see the notes after them."], "notes_on_the_results": {"doubts": ["It has little or no gap in r²SCAN+rVV10, and the mesh was chosen for a slab with one.", "In r²SCAN+rVV10, aligned at the held atoms, its highest filled level lies at +0.1 eV from the starting surface's lowest empty one, so electrons have probably gone into the conduction band. The step to the next level is then no true gap, and the energy may depend more than usual on the cell, the mesh and the functional.", "In HSE06 the program warned of: gap may close."]}}]}, "the_modified_layer": {"about": "All in r²SCAN+rVV10, as means over each group. For the surface's own atoms, two numbers are the values before and after the modification. Bonds are judged by distance. A back bond joins two of the starting surface's atoms, other than H and terminal groups, and counts as broken once it's 25% longer or another atom has gone into it. ICOHP (more negative for a stronger covalent bond, and not a bond energy) and the bond order ICOBI come from our DFT code's own, still provisional projection, and compare only between bonds of the same elements. Bader's charges are left out where their basins are in doubt. Löwdin's depend on the projection, and show only trends.", "added_atoms": [{"atoms": "6 H, bonded to 1 O", "height_over_those_Å": 0.49, "Bader_charge_e": 0.59, "Löwdin_charge_e": 0.4, "H–O": {"length_Å": 0.969, "ICOHP_eV": -9.22, "ICOBI": 0.79}}], "lowest_and_highest_added_atom_over_the_starting_top_Å": [-2.81, 0.55], "mean_distance_to_the_nearest_like_added_atom_Å": {"H": 3.71}, "the_surface's_atoms": [{"atoms": "6 O, bonded to 1 H of the added atoms", "rise_Å": 0.07, "Bader_charge_e": [-1.24, -1.25], "change_of_Löwdin_charge_e": 0.09, "back_bonds_an_atom": {"before": 2.2, "kept": 2.0, "broken": 0.2}, "kept_back_bonds": {"to": "Sn", "length_Å": [1.996, 2.133], "ICOHP_eV": [-5.78, -3.85], "ICOBI": [0.647, 0.41]}}], "broken_back_bonds_in_the_cell": 3}, "levels_eV": {"about": "The edges are the highest filled and lowest empty levels on the mesh, from the vacuum over the top face. The whole slab's are often states of its untreated back, so the upper half's take only levels with a third or more of their weight above about the starting slab's middle, and can jump by 1 eV or more as a level crosses that share. They are a thin slab's, which may be surface states, and aren't the bulk's ionisation energy or electron affinity.", "edges": {"r²SCAN+rVV10": {"before": {"whole_slab": [-7.85, -6.41], "upper_half": [-7.85, -6.41]}, "after": "little or no gap, with the Fermi level at -4.08"}, "HSE06": {"before": {"whole_slab": [-8.66, -6.23], "upper_half": [-8.66, -6.23]}, "after": "little or no gap, with the Fermi level at -3.98"}}, "rise_of_the_vacuum_level_over_the_held_atoms'_potential": {"r²SCAN+rVV10": -2.04, "RPBE": -2.04, "rev-vdW-DF2": -2.11, "HSE06": -2.05}}, "other_structures": {"others_that_r²SCAN+rVV10_relaxed_to_within_0.01_to_0.2_eV_a_cell": 4, "some_with_other_sites_or_bonds (which needn't be the next lowest)": [{"r²SCAN+rVV10_energy_above_this_one_eV_a_cell": 0.0, "added_atoms": "6 H bonded to 1 O. Broken bonds of the surface's own: 4. New ones: 1."}, {"r²SCAN+rVV10_energy_above_this_one_eV_a_cell": 0.11, "added_atoms": "6 H bonded to 1 O. Broken bonds of the surface's own: 6. New ones: 2."}, {"r²SCAN+rVV10_energy_above_this_one_eV_a_cell": 1.14, "added_atoms": "4 H bonded to 1 O; 2 H bonded to 1 Sn. Broken bonds of the surface's own: 0."}]}, "structure": {"about": "Relaxed in r²SCAN+rVV10, in Cartesian Å, and without its 78 deepest atoms.", "cell": [[11.709, 0.0, 0.0], [4.018, 10.997, 0.0], [0.0, 0.0, 32.0]], "added": ["H 4.59 10.21 15.44", "H 11.03 6.51 15.42", "H 7.33 6.29 15.42", "H 2.04 2.62 15.40", "H 5.82 2.85 15.36", "H 6.79 1.46 12.08"], "others": ["Sn 7.66 0.20 15.06", "O 5.30 3.58 14.99", "O 4.09 10.89 14.96", "O 7.83 5.61 14.95", "O 10.56 7.21 14.95", "O 2.51 1.91 14.94", "O 12.94 9.40 14.90", "O 10.60 9.86 13.79", "O 5.07 1.06 13.79", "O 9.28 0.75 13.79", "O 7.74 2.92 13.78", "O 3.81 8.32 13.71", "O 13.09 6.64 13.69", "O 5.34 6.15 13.67", "O 2.91 4.43 13.65", "O 8.18 8.20 13.64", "O 6.61 10.34 13.64", "Sn 12.37 4.52 13.64", "O 11.66 2.43 13.61", "O 10.18 4.65 13.61", "Sn 14.40 10.03 13.59", "Sn 11.85 8.24 13.58", "Sn 6.58 4.53 13.57", "Sn 3.97 2.70 13.57", "Sn 6.00 8.25 13.54", "Sn 9.19 6.42 13.53", "Sn 1.29 0.91 13.53", "Sn 3.35 6.38 13.34", "Sn 8.65 10.19 13.34", "Sn 9.64 2.69 13.33", "O 10.55 7.32 12.27", "O 4.01 10.90 12.27", "O 2.60 1.87 12.27", "O 7.82 5.55 12.27", "O 5.30 3.58 12.25", "O 13.11 9.17 12.23", "O 12.41 4.58 11.48", "O 5.94 8.24 11.44", "O 7.17 0.92 11.36", "O 3.32 6.42 11.35", "O 8.59 10.10 11.35", "O 9.75 2.72 11.34", "Sn 10.49 7.34 10.22", "Sn 15.72 10.99 10.22", "Sn 2.61 1.84 10.22", "Sn 7.86 5.50 10.21", "O 12.26 1.97 10.21", "Sn 5.24 3.67 10.21", "O 9.92 5.35 10.21", "Sn 13.10 9.16 10.21", "O 8.43 7.49 10.20", "O 6.07 10.85 10.20", "O 3.18 3.82 10.19", "O 5.80 5.65 10.18", "O 4.68 1.68 10.18", "O 7.30 3.51 10.17", "O 12.54 7.18 10.17", "O 11.04 9.33 10.17", "O 9.64 0.16 10.17", "O 3.45 9.01 10.16", "Sn 11.12 3.68 10.09", "Sn 7.23 9.15 10.07", "Sn 13.70 5.49 10.07", "Sn 4.63 7.34 10.04", "Sn 9.86 10.99 9.99", "Sn 8.48 1.84 9.98"]}, "notes_on_the_results": {"doubts": ["It has little or no gap in r²SCAN+rVV10, and the mesh was chosen for a slab with one.", "In r²SCAN+rVV10, aligned at the held atoms, its highest filled level lies at +0.2 eV from the starting surface's lowest empty one, so electrons have probably gone into the conduction band. The step to the next level is then no true gap, and the energy may depend more than usual on the cell, the mesh and the functional.", "In HSE06 the program warned of: small band overlap."]}, "run_times": ["r²SCAN+rVV10 relaxation of the starting surface in our DFT code, with other functionals' single points (144 atoms): 1,096 s on 16 vCPUs (AMD EPYC).", "r²SCAN+rVV10 relaxations of a gas in our DFT code, with other functionals' single points, 3 runs (1 to 3 atoms): 29 to 800 s each on 8 vCPUs (AMD EPYC).", "relaxations with the treatment undone, on the learned potential PET-MAD-S (1.6): 54 s on 16 vCPUs (AMD EPYC 9755).", "HSE06 single points in our DFT code, from r²SCAN+rVV10's states (144 atoms): 2,772 s on 32 vCPUs (AMD EPYC 9755).", "basin hopping on the learned potentials PET-MAD-XS and PET-MAD-S (1.6), 3 runs (150 atoms): 3,180 to 4,210 s each on 16 vCPUs (AMD EPYC).", "random changes to structures, with no calculation: 12 s on 4 vCPUs (AMD EPYC).", "relaxations with a learned potential, and not DFT, 4 runs (150 atoms): 2 to 37 s each on one shared H100.", "r²SCAN+rVV10 relaxations of a coverage's candidates in our DFT code, with other functionals' single points (150 atoms): 12,346 s on 16 vCPUs (AMD EPYC).", "r²SCAN+rVV10 relaxations of the surfaces that products leave behind, in our DFT code, with other functionals' single points (147 atoms): 7,110 s on 32 vCPUs (Intel Xeon).", "HSE06 single points in our DFT code, from r²SCAN+rVV10's states (150 atoms): 232 s on one H100."]}